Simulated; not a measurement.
{"formula": "Y2AgAuO4", "space_group": "P-6m2", "property": "Pockels effect", "method": {"name": "r²SCAN perturbation theory for χ⁽²⁾, the Raman tensors, the Born charges and the vibrations at Γ, in a clamped cell at 0 K and at low optical frequency", "program": "The DFT code, with our own scripts for combining those by Veithen, Gonze and Ghosez's formula", "known_error": "In our tests on ten bulk crystals with gaps over 1.5 eV in r²SCAN, a main entry was typically 16% from the measured one and 0.6 to 1.3 times it, but three or four times off against films of AlN and GaN, and other entries were rougher."}, "notes": ["r is in Voigt's notation, with x along a and z along c. Symmetry gives the entries that aren't listed, and all change sign in the inverted crystal.", "Each largest value is over all polarisations of the light and directions of the field. The field's sense, which isn't given, is the one that makes r positive, and its parts' signs follow that.", "A field E changes the refractive index n by −n³rE/2.", "The values leave out spin–orbit coupling.", "The remaining notes are on the crystal's structure and ground state.", "r²SCAN puts Cu's and Ag's filled d levels too high, so such a compound's gap is typically 0.8 to 1.5 eV too narrow, and can close.", "With spin–orbit coupling a gap in r²SCAN is usually too narrow, so it needn't be nearer the real one than the gap without."], "structure": {"cell": {"a": 3.529, "c": 12.233}, "sites": [["Ag", "1a", 0, 0, 0], ["Y", "2h", "1/3", "2/3", 0.2528], ["Au", "1f", "2/3", "1/3", 0.5], ["O", "2g", 0, 0, 0.1682], ["O", "2i", "2/3", "1/3", 0.3348]], "relaxed_in": "r²SCAN", "starting_structure": "a calculated one from the Open Quantum Materials Database"}, "values": {"largest_r_pm_per_V": 0.19, "largest_n3r_pm_per_V": 2.11, "largest_n3r_over_the_permittivity_along_the_field_pm_per_V": 0.19, "of_the_largest_r": {"light_polarised": "along a", "field": "at θ = 90° from z and φ = 90° from x", "electrons_part_pm_per_V": 0.09, "ions_part_pm_per_V": 0.1, "clamped_permittivity_along_the_field": 11.2, "vibrations_that_give_most": [{"frequency_cm-1": 325, "part_pm_per_V": -0.3, "kinetic_energy": "81% on O and 18% on Y"}, {"frequency_cm-1": 93, "part_pm_per_V": 0.14, "kinetic_energy": "49% on Y, 23% on Au and 21% on Ag"}, {"frequency_cm-1": 396, "part_pm_per_V": 0.13, "kinetic_energy": "99% on O"}]}, "r_pm_per_V": {"r22": -0.19}, "electrons_parts_pm_per_V": {"r22": -0.09}, "ions_parts_pm_per_V": {"r22": -0.1}, "refractive_indices_for_light_polarised": {"across c": 2.236, "along c": 2.149}}, "ground_state": {"method": "r²SCAN", "program": "dft", "energy_above_hull_meV_per_atom": 51, "magnetic_order": "none"}, "notes_on_the_results": {"notes": ["The electrons' response keeps r²SCAN's own gap, which is about 2.7 eV on its k-mesh, though a mesh can miss the band edges. The cell is clamped, as above its acoustic resonances, so the part that a piezoelectric strain adds is left out.", "The product n³r is largest for about the same light and field as r.", "The ratio of n³r to the clamped permittivity along the field is largest for about the same light and field as r."]}, "run_times": {"this_property": ["r²SCAN DFPT Raman tensors and χ⁽²⁾ with their ground state (8 atoms, 50 k-points, 300-point k-mesh for the density and further k-points of its own for the field's response): 61 s on 16 vCPUs (Intel Xeon).", "r²SCAN DFPT Γ-point phonons, permittivity and Born charges with their ground state (8 atoms, 98 k-points, further k-points of its own for the field's response): 72 s on 4 vCPUs (Intel Xeon).", "Together these used 21 vCPU-minutes."]}}